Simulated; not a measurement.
{"formula": "VRu", "space_group": "Pm-3m", "property": "lattice thermal conductivity", "of": {"temperature_K": 600}, "method": {"name": "the phonons' Boltzmann equation with three-phonon, four-phonon and isotope scattering but none by electrons or spins, and wave-like tunnelling between branches, on forces from r²SCAN", "program": "The DFT code, phono3py 4.13 and FourPhonon 1.3, with our own scripts for the force constants", "known_error": "In our test on six metals, against the lattice's part in published calculations that have the electrons' scattering, three came within 15% and three were about 2 to 4 times too high, and four carbides and nitrides that we checked for their high values were 4 to 9 times too high."}, "notes": ["The conductivity is a mean over directions, for the perfect lattice as it is at 0 K, whether or not that survives to this temperature.", "The force constants were fitted to the forces in 72 randomly displaced supercells, without the long-range forces of Born charges, which need a gap.", "The forces are those of its ferromagnetic order at 0 K. Heat that the spins carry is left out, and so is their scattering of phonons.", "In r²SCAN the crystal has no gap, or one of under 0.1 eV. Heat that electrons carry, which is most of a good metal's, is left out, and so is their scattering of phonons. In our test, InAs, InSb and black phosphorus, whose calculated gaps are under 0.1 eV, came within 13% of their measured conductivities. Cu, TiC and θ-TaN came within 15% of the lattice's part in published calculations that have that scattering, but W was 4 times as high. Al was about 2 to 3.5 times as high as published even without it.", "The strongest bonds set the cubic forces' share, which says little of a loosely held atom.", "The carriers' medians are weighted by the heat that each mode carries, and that of the free path needn't be the product of the other two. These medians follow whichever modes still carry the heat, so more scattering can raise them.", "Branches are counted from the lowest at each wavevector.", "The phonons' mesh has 9,261 wavevectors, and a listed mode's share of the heat is that of all its equivalent wavevectors together. The modes nearest Γ also stand for the longer waves that the mesh misses, so their shares, and those of the lowest frequencies, depend on the mesh. The four-phonon rates are sampled at random, so the lifetime and share of a mode that is scattered mostly that way can be far off.", "Tunnelling between branches is in the conductivity, and is left out of the shares of the heat and of the medians. Tunnelling isn't calculated again for any figure in grains, with one isotope or without four-phonon scattering.", "The grains' walls are taken to scatter every phonon.", "The heat capacity and the diffusivity too are the vibrations' alone.", "The supercells' electrons are smeared by 0.2 eV, which weakens any anomaly that comes from the Fermi surface.", "Wavevectors q are in the reciprocal axes of the conventional cell.", "The remaining notes are on the crystal's structure and ground state.", "A real form can lie above another if it is made at high pressure or temperature. DFT can also misrank two forms, as r²SCAN puts rutile above anatase, and hcp Co above bcc.", "r²SCAN can give a metal moments that are too large, or that the real one lacks, and can choose the wrong order."], "values": {"conductivity_W_per_m_K": 7.6, "isotopically_pure_conductivity_W_per_m_K": 7.7, "conductivity_in_100_nm_grains_W_per_m_K": 6.6, "lattice_thermal_diffusivity_mm2_per_s": 2.5, "isochoric_heat_capacity_MJ_per_m3_K": 3.03, "heat_carriers": {"median_free_path_nm": 4.8, "median_speed_km_per_s": 2.4, "median_lifetime_ps": 2.1, "percent_of_heat_capacity_that_carries_half_the_heat": 12}, "frequency_below_which_heat_is_carried_cm-1": {"50%": 119, "90%": 225}, "percent_of_heat_by_frequency_cm-1": {"0 to 25": 4, "25 to 50": 8, "50 to 75": 12, "75 to 100": 14, "100 to 125": 15, "125 to 150": 12, "150 to 175": 7, "175 to 200": 11, "200 to 225": 7, "225 to 250": 5, "over 250": 5}, "percent_of_heat_by_branch": {"1": 20, "2": 26, "3": 26, "4": 13, "5": 9, "6": 6}, "modes_that_carry_the_most_heat": [{"branch": 3, "at": "q = (1/21, 1/21, 0)", "equivalent_wavevectors": 12, "frequency_cm-1": 47, "speed_km_per_s": 5.9, "lifetime_ps": 17, "percent_of_heat": 2.5}, {"branch": 3, "at": "q = (2/21, 1/21, 0)", "equivalent_wavevectors": 24, "frequency_cm-1": 71, "speed_km_per_s": 5.2, "lifetime_ps": 10, "percent_of_heat": 1.9}, {"branch": 3, "at": "q = (2/21, 1/21, 1/21)", "equivalent_wavevectors": 24, "frequency_cm-1": 77, "speed_km_per_s": 4.9, "lifetime_ps": 11, "percent_of_heat": 1.7}, {"branch": 3, "at": "q = (1/21, 0, 0)", "equivalent_wavevectors": 6, "frequency_cm-1": 33, "speed_km_per_s": 6.1, "lifetime_ps": 15, "percent_of_heat": 1.4}, {"branch": 2, "at": "q = (1/21, 0, 0)", "equivalent_wavevectors": 6, "frequency_cm-1": 18, "speed_km_per_s": 3.3, "lifetime_ps": 47, "percent_of_heat": 1.3}, {"branch": 1, "at": "q = (1/21, 0, 0)", "equivalent_wavevectors": 6, "frequency_cm-1": 18, "speed_km_per_s": 3.3, "lifetime_ps": 47, "percent_of_heat": 1.3}, {"branch": 3, "at": "q = (1/21, 1/21, 1/21)", "equivalent_wavevectors": 8, "frequency_cm-1": 57, "speed_km_per_s": 5.7, "lifetime_ps": 14, "percent_of_heat": 1.1}, {"branch": 2, "at": "q = (1/21, 1/21, 0)", "equivalent_wavevectors": 12, "frequency_cm-1": 25, "speed_km_per_s": 3.3, "lifetime_ps": 23, "percent_of_heat": 1.1}], "heat_capacity_weighted_anharmonic_linewidth_percent_of_frequency": 2.5, "cubic_forces_at_classical_thermal_displacements_percent_of_harmonic": 20, "four_phonon_percent_of_heat_carrying_phonons_scattering": 18, "tunnelling_percent_of_conductivity": 2}, "structure": {"cell": {"a": 2.997}, "sites": [["V", "1a", 0, 0, 0], ["Ru", "1b", 0.5, 0.5, 0.5]], "relaxed_in": "r²SCAN", "starting_structure": "a calculated one from the Materials Project"}, "ground_state": {"method": "r²SCAN", "program": "dft", "energy_above_hull_meV_per_atom": 16, "magnetic_order": "ferromagnetic"}, "notes_on_the_results": {"notes": ["The conductivity would be 26% higher without four-phonon scattering, and 6% lower in the relaxation-time approximation.", "Our own correction for the longest sound waves, which phono3py's mesh samples poorly, gives 4% of the conductivity.", "A separate calculation of its harmonic spectrum, by frozen waves, found no imaginary mode at its own wavevectors.", "The remaining notes are on the crystal's structure and ground state.", "Another structure of this formula, one from OQMD in space group Pmma, lies 6 meV per atom below the crystal."]}, "run_times": {"this_property": ["Drawing of randomly displaced supercells: 1 s on 4 vCPUs (AMD EPYC).", "r²SCAN single point, 76 runs (spin-polarised): from 33 s (16 atoms, 72 k-points) to 9.1 min (30 atoms, 100 k-points) on 16 vCPUs, summing to 2.6 h.", "phono3py and FourPhonon, phonon Boltzmann transport with three-phonon scattering and randomly sampled four-phonon processes, after a fit of force constants to given forces (2 atoms, 9,261 three-phonon q-points): 2.9 min on 16 vCPUs (AMD EPYC).", "Together these used 43 vCPU-hours."]}}